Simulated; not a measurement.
{"formula": "Ge", "space_group": "Fd-3m", "property": "a dopant's or impurity's charge states, levels and formation energy", "of": {"defect": "Nb on Ge's site"}, "series": ["Guests on Ge's site in Ge (Fd-3m)", "Nb on Ge's site in different crystals"], "results": {"r²SCAN": {"method": {"name": "r²SCAN supercell at one k-point, searched from several starting structures in PBEsol, corrected for its size, and set against HSE06's band edges, with the energies of the states that are stable or nearly so from a larger supercell of 128 atoms at four k-points", "program": "VASP 6.6.1 for the supercells and the alignment of the band edges, and our DFT code for the host's permittivities, gap in HSE06 and competing phases, with our own scripts for the search, the relaxations and the size correction", "known_error": "As it's run here, against 33 measured levels of 4d and 5d metals on a site (21 in Si or Ge), this method was 0.18 eV off on average, or 14% of the gap (35% at worst), and mostly too high, where guessing mid-gap is 26% off. Any that it didn't find in the gap (5) count as at its edge. That passed our mark. For impurities of all sorts it missed our pass mark in Ge, since it lacked over a fifth of the levels and it often mistook the change from one guest to another: 29 levels were 24% of the gap off on average, and mostly too high. The tests of the method as it's run here weren't blind: the calculation, and our rules for which values count, were refined after results on those cases had been seen, though nothing was fitted to them. Formation energies were checked only for 8 interstitial 3d metals in Si, and were 0.43 eV (16%) from measured ones on average, and mostly too low.", "formation_energies": "They are VASP's, all lowered by 0.03 eV, which is our DFT code's difference from it on single points at a charge of −1, each with its own elements. That is because VASP's PAW files here are lighter."}, "values": {"host_band_gap_in_HSE06_eV": 0.76, "stable_charges": [0, -1], "further_charges_may_be_stable": true, "transition_levels": [{"charges": "0/-1", "above_valence_band_eV": 0.15, "below_conduction_band_eV": 0.6}], "formation_energy_with_fermi_level_at_valence_band_top_eV": {"+1": 3.86, "0": 3.63, "-1": 3.79, "-2": 5.19, "-3": 6.18}, "formation_energy_with_fermi_level_in_mid_gap_eV": 3.41, "growth_for_these_energies": {"favours_the_defect": "most", "chemical_potentials_from_elements_at_0_K_eV": {"Nb": -0.98, "Ge": 0.0}, "in_equilibrium_with": ["solid NbGe₂ from the Materials Project"]}, "unpaired_electrons": {"0": 1, "-1": 2}}, "bader_charges": {"method": "Bader's partition of r²SCAN's density in our DFT code, on VASP's structures and spins, in units of e. They are usually much smaller than formal charges.", "by_the_cell's_charge": {"0": {"guest": 1.02, "atom_that_it_replaces": 0.0, "nearest_neighbours": [{"element": "Ge", "count": 4, "mean_charge": -0.28, "in_the_perfect_crystal": 0.0}]}, "−1": {"guest": 0.93, "atom_that_it_replaces": 0.0, "nearest_neighbours": [{"element": "Ge", "count": 4, "mean_charge": -0.27, "in_the_perfect_crystal": 0.0}]}}}, "second_code": {"method": "Our DFT code repeated the stable states in r²SCAN as single points on VASP's structures and spins, with its own PAW files and its own energies of the elements. It then searched each for a lower electronic state, with the spin free and the atoms held. The structures, the band edges, any change in a larger supercell and any hydrogen-like estimate are taken from the first calculation, so those aren't checked.", "levels_above_valence_band": {"(0/−1)": {"VASP_eV": 0.15, "dft_eV": 0.15, "difference_as_percent_of_the_gap": -0.9}}, "formation_energy_from_the_elements_in_mid_gap": {"VASP_eV": 2.46, "dft_eV": 2.42, "difference_as_percent": -1.3}, "search_by_charge": {"0": "It found no state more than 0.05 eV lower.", "−1": "It found no state more than 0.05 eV lower."}}}, "HSE06": {"method": {"name": "HSE06 supercell at one k-point, with the atoms relaxed from where r²SCAN left them after a search in PBEsol, and corrected for its size, with r²SCAN's changes of energy in a larger supercell of 128 atoms at four k-points", "program": "Our DFT code, after the semilocal runs in VASP 6.6.1, with our own scripts for the search, the relaxations and the size correction", "known_error": "As it's run here, against 33 measured levels of 4d and 5d metals on a site (21 in Si or Ge), this method was 0.12 eV off on average, or 10% of the gap (32% at worst), and mostly too high, where guessing mid-gap is 26% off. Any that it didn't find in the gap (6) count as at its edge. That passed our mark. For impurities of all sorts it missed our pass mark in Ge, since it lacked over a fifth of the levels and it often mistook the change from one guest to another: 30 levels were 24% of the gap off on average, and mostly too high. The tests of the method as it's run here weren't blind: the calculation, and our rules for which values count, were refined after results on those cases had been seen, though nothing was fitted to them."}, "values": {"host_band_gap_eV": 0.76, "stable_charges": [0, -1], "further_charges_may_be_stable": true, "transition_levels": [{"charges": "0/-1", "above_valence_band_eV": 0.17, "below_conduction_band_eV": 0.59}], "capture_of_a_carrier": {"check_of_the_relaxation_energy": {"method": "r²SCAN in VASP, on its own structures, corrected for each cell's size", "in_the_first_supercell_at_one_k_point_eV": 0.16, "in_128_atoms_with_four_k_points_eV": 0.05, "note": "If the defect's level is nearly degenerate, those four can hide a real Jahn–Teller distortion, and that cell's value may itself be too low."}, "doubt": "In r²SCAN a larger supercell with four k-points makes the relaxation energy 69% lower. If the defect's level is nearly degenerate, those four can hide a real Jahn–Teller distortion, and that cell's value may itself be too low. Neither cell's value is known to be right. This capture's own is the first cell's, so it and the distance, Huang–Rhys factor, barrier and emission that go with it can't be trusted. The zero-phonon line doesn't depend on it.", "charge_before": 0, "captures": "electron", "zero_phonon_line_eV": 0.59, "relaxation_energy_eV": 0.11, "mean_phonon_energy_meV": 21, "huang_rhys_factor": null, "classical_barrier_to_nonradiative_capture_eV": null, "emission_peak_if_radiative_eV": null, "emission_width_at_300_K_eV": null}}, "second_code": {"method": "For a random sample, VASP repeated this study in HSE06 with its own PAW files, from the same structures of r²SCAN's, which it relaxed. It shares the host's gap, the step from the supercell's k-point to the valence-band top, the permittivity and r²SCAN's changes in a larger supercell. It tried only the spins that r²SCAN had, and made no search for a lower state.", "levels_above_valence_band": {"(0/−1)": {"dft_eV": 0.17, "VASP_eV": 0.18, "difference_as_percent_of_the_gap": 1.8}}, "formation_energy_from_the_elements_in_mid_gap": {"dft_eV": 2.6, "VASP_eV": 2.58, "difference_as_percent": -0.6}}}, "DD-RSH-CAM": {"method": {"name": "DD-RSH-CAM supercell at one k-point, with the atoms relaxed from where r²SCAN left them after a search in PBEsol, and corrected for its size, with r²SCAN's changes of energy in a larger supercell of 128 atoms at four k-points", "program": "Our DFT code, after the semilocal runs in VASP 6.6.1, with our own scripts for the search, the relaxations and the size correction", "known_error": "As it's run here, against 31 measured levels of 4d and 5d metals on a site (21 in Si or Ge), this method was 0.17 eV off on average, or 13% of the gap (32% at worst), and mostly too high, where guessing mid-gap is 25% off. Any that it didn't find in the gap (6) count as at its edge. That passed our mark. It gave no value for 2 more. For impurities of all sorts it missed our pass mark in Ge, since it lacked over a fifth of the levels and it often mistook the change from one guest to another: 30 levels were 23% of the gap off on average, and mostly too high. The tests of the method as it's run here weren't blind: the calculation, and our rules for which values count, were refined after results on those cases had been seen, though nothing was fitted to them."}, "values": {"host_band_gap_eV": 0.71, "stable_charges": [1, 0, -1], "further_charges_may_be_stable": true, "transition_levels": [{"charges": "+1/0", "above_valence_band_eV": 0.06, "below_conduction_band_eV": 0.66}, {"charges": "0/-1", "above_valence_band_eV": 0.11, "below_conduction_band_eV": 0.6}]}, "second_code": {"method": "For a random sample, VASP repeated this study in DD-RSH-CAM with its own PAW files, from the same structures of r²SCAN's, which it relaxed. It shares the host's gap, the step from the supercell's k-point to the valence-band top, the permittivity and r²SCAN's changes in a larger supercell. It tried only the spins that r²SCAN had, and made no search for a lower state.", "levels_above_valence_band": {"(0/−1)": {"dft_eV": 0.11, "VASP_eV": 0.12, "difference_as_percent_of_the_gap": 1.3}}, "differences": "The charges that come out stable in the supercell, before any doubt of them, are +1, 0, −1 in our DFT code, but 0, −1 in VASP."}}}, "formation_energy_from_the_elements_in_mid_gap": {"about": "The guest comes from its element at 0 K, and any atom that it replaces returns to its own, so no compound limits their chemical potentials. The Fermi level is in the middle of HSE06's gap, and each method has its own lowest charge there. The elements have r²SCAN's structures and magnetic orders in each method, but for weak moments and moves worth under 0.05 eV, and any change that r²SCAN found in a larger supercell is added in each. Unless it's noted otherwise, the r²SCAN and rev-vdW-DF2 values are VASP's, shifted by our DFT code's difference from it on single points in r²SCAN. The HSE06 value comes from the same code and supercells as its levels, with no dispersion forces. The rev-vdW-DF2 value comes from single points in VASP on r²SCAN's structures and spins, at each charge within 0.5 eV of the lowest in r²SCAN. HSE06's and rev-vdW-DF2's formation energies haven't been checked against measurements. HSE06's value rests on elemental Nb, and a hybrid is poorly suited to a metal with partly filled d bands.", "r²SCAN": {"program": "VASP, shifted towards our DFT code", "charge": -1, "energy_eV": 2.42}, "HSE06": {"program": "our DFT code", "charge": -1, "energy_eV": 2.6, "by_charge_with_fermi_level_at_valence_band_top_eV": {"0": 2.81, "−1": 2.98}}, "rev-vdW-DF2": {"program": "VASP, shifted towards our DFT code", "charge": -1, "energy_eV": 2.84}, "agreement": {"on_the_sign": "they agree", "spread_eV": 0.42, "spread_as_percent_of_the_mean_size": 16}}, "explaining_quantities": {"about": "These are for the first supercell, and the charges that came out stable, except those whose energy is only an estimate. Each functional relaxes from the last one's structure, and stops once it's predicted to gain under 8 meV more (16 in r²SCAN, after its first step), so distances may be a few hundredths of an Å off its own minimum, or still the last one's. One k-point can split bonds that should be equal, by as much as 6% for a soft centre in a narrow gap, and so a splitting of that size doesn't show a real distortion. A guest's move off its site may be false too. Orbitals are Kohn–Sham ones at the supercell's one k-point, which misses the band edges, and count from that functional's own valence-band top with no correction for the cell's charge, so they aren't transition levels. The nearest atoms needn't all be bonded.", "host_band_edges_on_r²SCAN's_structure_with_the_mean_potentials_aligned": {"r²SCAN": {"valence_band_top_eV": 0.0, "conduction_band_bottom_eV": 0.39}, "HSE06": {"valence_band_top_eV": -0.14, "conduction_band_bottom_eV": 0.62}}, "host_static_permittivity_in_r²SCAN_principal_values": [17.6, 17.6, 17.6], "r²SCAN": {"moments_and_shares": "within VASP's atomic spheres", "nearest_atoms_of_the_replaced_atom_Å": {"Ge": [2.45, 2.45, 2.46, 2.46]}, "by_charge": {"0": {"nearest_atoms_Å": {"Ge": [2.52, 2.53, 2.54, 2.58]}, "largest_move_of_a_host_atom_Å": 0.19, "the_cell's_moment_μB": 1, "moment_on_the_guest_μB": 0.7, "highest_filled_orbital": {"eV": -0.33, "percent_on_the_guest": 8}, "lowest_empty_orbital": {"eV": 0.22, "percent_on_the_guest": 69}}, "-1": {"nearest_atoms_Å": {"Ge": [2.51, 2.51, 2.54, 2.54]}, "guest_off_its_site_Å": 0.11, "largest_move_of_a_host_atom_Å": 0.12, "the_cell's_moment_μB": 2, "moment_on_the_guest_μB": 1.24, "highest_filled_orbital": {"eV": -0.05, "percent_on_the_guest": 68}, "lowest_empty_orbital": {"eV": 1.0, "percent_on_the_guest": 13}}}}, "HSE06": {"moments_and_shares": "Hirshfeld's and Voronoi's, in our DFT code", "nearest_atoms_of_the_replaced_atom_Å": {"Ge": [2.45, 2.45, 2.46, 2.46]}, "by_charge": {"0": {"nearest_atoms_Å": {"Ge": [2.51, 2.51, 2.54, 2.56]}, "largest_move_of_a_host_atom_Å": 0.18, "the_cell's_moment_μB": 1, "moment_on_the_guest_μB": 0.84, "highest_filled_orbital": {"eV": -0.42, "percent_on_the_guest": 6}, "lowest_empty_orbital": {"eV": 0.68, "percent_on_the_guest": 55}}, "-1": {"nearest_atoms_Å": {"Ge": [2.5, 2.5, 2.53, 2.53]}, "guest_off_its_site_Å": 0.12, "largest_move_of_a_host_atom_Å": 0.11, "the_cell's_moment_μB": 2, "moment_on_the_guest_μB": 1.5, "highest_filled_orbital": {"eV": -0.28, "percent_on_the_guest": 55}, "lowest_empty_orbital": {"eV": 1.33, "percent_on_the_guest": 17}}}}, "DD-RSH-CAM": {"moments_and_shares": "Hirshfeld's and Voronoi's, in our DFT code", "nearest_atoms_of_the_replaced_atom_Å": {"Ge": [2.45, 2.45, 2.46, 2.46]}, "by_charge": {"+1": {"nearest_atoms_Å": {"Ge": [2.62, 2.62, 2.63, 2.63, 2.63, 2.63, 2.99, 3.0, 3.01]}, "guest_off_its_site_Å": 2.24, "largest_move_of_a_host_atom_Å": 0.68, "the_cell's_moment_μB": 0, "highest_filled_orbital": {"eV": -0.31, "percent_on_the_guest": 9}, "lowest_empty_orbital": {"eV": 0.3, "percent_on_the_guest": 29}}, "0": {"nearest_atoms_Å": {"Ge": [2.5, 2.5, 2.53, 2.56]}, "largest_move_of_a_host_atom_Å": 0.18, "the_cell's_moment_μB": 1, "moment_on_the_guest_μB": 0.84, "highest_filled_orbital": {"eV": -0.38, "percent_on_the_guest": 6}, "lowest_empty_orbital": {"eV": 0.55, "percent_on_the_guest": 54}}, "-1": {"nearest_atoms_Å": {"Ge": [2.49, 2.49, 2.52, 2.53]}, "guest_off_its_site_Å": 0.13, "largest_move_of_a_host_atom_Å": 0.11, "the_cell's_moment_μB": 2, "moment_on_the_guest_μB": 1.5, "highest_filled_orbital": {"eV": -0.3, "percent_on_the_guest": 8}, "lowest_empty_orbital": {"eV": 1.22, "percent_on_the_guest": 18}}}}}, "structure": {"host": {"relaxed_in": "r²SCAN", "relaxed_by": "our DFT code", "origin_choice": 2, "cell": {"a": 5.676}, "sites": [["Ge", "8a", 0.125, 0.125, 0.125]], "starting_structure": "a measured one from the Crystallography Open Database"}, "defect_in_r²SCAN": {"supercell_vectors_Å": [[8.515, -8.515, 0.0], [8.515, 0.0, 8.515], [0.0, -8.515, 8.515]], "the_16_nearest_atoms_from_the_guest_by_charge_Å": {"0": [["Ge", 1.61, -1.44, 1.3], ["Ge", -1.43, 1.62, 1.31], ["Ge", -1.29, -1.29, -1.77], ["Ge", 1.4, 1.4, -1.65], ["Ge", -2.73, -2.73, -0.25], ["Ge", 0.09, -2.79, 2.68], ["Ge", -2.79, 0.09, 2.68], ["Ge", 2.95, 0.08, 2.66], ["Ge", 0.09, 2.95, 2.67], ["Ge", -2.78, 2.93, -0.23], ["Ge", 2.94, -2.79, -0.23], ["Ge", 2.89, 2.89, -0.24], ["Ge", 0.11, -2.77, -3.09], ["Ge", -2.77, 0.1, -3.1], ["Ge", 2.91, 0.06, -3.04], ["Ge", 0.07, 2.9, -3.05]], "-1": [["Ge", -1.47, 1.5, 1.38], ["Ge", 1.5, -1.48, 1.37], ["Ge", -1.41, -1.41, -1.57], ["Ge", 1.42, 1.42, -1.56], ["Ge", 0.01, -2.85, 2.75], ["Ge", -2.85, 0.02, 2.75], ["Ge", 2.87, 0.01, 2.74], ["Ge", 0.01, 2.87, 2.75], ["Ge", -2.84, -2.83, -0.16], ["Ge", 2.86, -2.84, -0.11], ["Ge", -2.84, 2.86, -0.11], ["Ge", 2.85, 2.86, -0.16], ["Ge", 0.0, -2.83, -2.96], ["Ge", -2.83, 0.0, -2.96], ["Ge", 2.85, 0.03, -2.96], ["Ge", 0.02, 2.85, -2.95]]}}}, "notes": {"on all the methods": ["Charges from +1 to −3 were calculated, in a supercell of 54 atoms whose images lie 12.0 Å apart. There, at one mean-value k-point, away from Γ, VASP relaxed 83 defect structures with PBEsol, and then, with r²SCAN, the best at each charge that the defect held. A relaxation stops, often at its first step in the second functional, once it is predicted to gain under 4 meV more in the first or 8 meV in the second (16 after its first step), and that gain is counted. One that runs out of steps may have up to 50 meV left. The size correction (after Kumagai and Oba) uses a static permittivity of 17.6. Across a direct gap of only 0.35 eV that permittivity may be too large, and so the correction too small. Of the structures in PBEsol, 48 began from random distortions, at charges of +1, 0, −1 and −2. Where PBEsol left other forms near the best there, the lowest few were relaxed in r²SCAN too. Next, six in PBEsol began from the best structure of a nearby charge. Of the forms from PBEsol, the best with the guest on its site was also relaxed in r²SCAN, however high it lay, at 0, −1, −2 and −3. That stage lowered the first supercell's own state by 0.24 eV at 0, 0.62 eV at −1, 0.12 eV at −2 and 0.42 eV at −3. Since the first supercell's size can decide between close structures, two more of them, at a charge of 0, were relaxed in r²SCAN in a larger one too. No clearly lower state came of that.", "Only the nearest neighbours are listed, so longer bonds may be left out.", "Every value leaves out spin–orbit coupling, which in r²SCAN narrows the host's gap by 0.09 eV (26%).", "The host was relaxed with its symmetry kept. On a coarser k-mesh that both codes took, VASP's gap with the supercell's PAW files differs from our DFT code's in HSE06 by −0.033 eV (−4.3%), and in DD-RSH-CAM by −0.028 eV (−4.0%).", "DD-RSH-CAM's share of exact exchange comes from the electronic permittivity in r²SCAN, and wasn't made self-consistent. Fitted to the screening in the random-phase approximation on r²SCAN's bands, its inverse range is 1.20 Å⁻¹.", "On r²SCAN's lattice Ge's conduction-band bottom lies at Γ in r²SCAN, and in HSE06 the valleys at Γ and L are level to within 0.01 eV. A shallow donor's estimate takes the mass at Γ, which is much lighter, so it is too shallow.", "The search can still miss a lower structure. In 91 settled defects of a random sample, twelve further random starting structures at each charge that they held lowered the least energy at some Fermi level by over 0.1 eV in 11, in r²SCAN's first supercell. The median of those falls was 0.4 eV (17% of the gap), and the largest 1.9 eV. Counting unstable charges too, 27 of 424 states fell by over 0.1 eV. This record's values include no such further random structures.", "At a charge of 0, −2 and −3, the search's last stage replaced its earlier state, for a gain of under 0.5 eV. That earlier state could still be the lower in a larger supercell or a hybrid.", "To scale any error here, 0.1 eV is 13% of this crystal's gap in HSE06. The tests and other runs of ours that the methods' notes cite mostly used earlier builds of the programs."], "on r²SCAN": ["Aligned by the mean electrostatic potential, HSE06's valence-band top lies 0.14 eV below r²SCAN's, and its conduction-band bottom 0.23 eV above r²SCAN's, whose gap is 0.39 eV with the supercell's settings. Unless it is said below, a deep level stays put while those edges move, so its depth changes by that edge's shift.", "With r²SCAN, VASP also relaxed the states that are stable or nearly so in a larger supercell, of 128 atoms whose images lie 16.1 Å apart, and corrected them likewise. That changed their energies by +0.12 eV at +1, +0.11 eV at 0, +0.01 eV at −1, +0.14 eV at −2 and −0.02 eV at −3. In that cell they and the perfect crystal were last relaxed with four k-points in place of one, which by itself changed their energies by up to 0.07 eV. The results include those changes, while the structures and the relaxation that follows a capture are the first cell's. Any other charge takes the change of the nearest one that was repeated. Counting from the valence-band top, the first cell alone gave (0/−1) at 0.25 eV. A still larger cell might move (0/−1) by up to as much again, either way.", "No positive state was found to be stable in the gap (though the crossing (+1/0) lies only 0.23 eV inside the valence band).", "At a charge of 0, with one unpaired electron and 80% of the atoms' spin on one Nb, it has 4 Ge at 2.52 to 2.58 Å, where Ge had 4 Ge at 2.46 Å. At a charge of −1, with two unpaired electrons and 83% of the atoms' spin on one Nb, it has 4 Ge at 2.51 to 2.54 Å, where Ge had 4 Ge at 2.46 Å.", "At a charge of +1 it or the atoms near it can rearrange, but the best such structure that was found misses being stable by 0.23 eV where it comes nearest: it has 9 Ge at 2.63 to 3.03 Å, where Ge had 4 Ge at 2.46 Å (of which 1 Ge is now 4.33 Å away), and lies 2.2 Å off the site.", "At a charge of 0 the defect can capture an electron from the conduction-band bottom, which frees 0.60 eV. The atoms then move, by 2.6 amu^½ Å in mass-weighted distance, and give 0.16 eV to phonons. By the forces that set off that motion, the phonons' mean energy is 22 meV. Any error in HSE06's gap passes into these energies. This isn't the light of a transition within Nb's own d or f shells, which wasn't calculated. In our tests of an earlier version of this method in GaN, emission peaks were 0.15 to 0.9 eV too low, or 4 to 26% of its gap. In r²SCAN a larger supercell with four k-points makes the relaxation energy 69% lower. If the defect's level is nearly degenerate, those four can hide a real Jahn–Teller distortion, and that cell's value may itself be too low. Neither cell's value is known to be right. This capture's own is the first cell's, so it and the distance, Huang–Rhys factor, barrier and emission that go with it can't be trusted. The zero-phonon line doesn't depend on it.", "Where Nb has a partly filled d or f shell, its levels are less sure, since r²SCAN misplaces such a shell.", "The chemical potentials rest on energies at 0 K in r²SCAN, by our DFT code, of the elements, the host and any competing phases, each relaxed within its symmetry and searched for lower magnetic states in small cells. Those phases were picked from lists of known and predicted crystals by earlier calculations and learned potentials' estimates, so one may have been missed. Unmeasured cells that seem to be only the host with a little of the guest weren't counted."], "on HSE06": ["Our DFT code then relaxed the perfect cell and five of the defect's structures in HSE06, on the same lattice. The perfect cell's atoms hardly moved. The valence-band top is the perfect cell's highest level, moved by HSE06's step from its k-point to the true top, and the gap of 0.8 eV is HSE06's by our DFT code.", "At each structure's end our DFT code searched for a lower electronic state, with the net spin free. The atoms were held in that search, so it can miss a state that is lower only once they have moved. For the states that count it found none more than 0.03 eV lower.", "With r²SCAN, VASP also relaxed the states that are stable or nearly so in a larger supercell, of 128 atoms whose images lie 16.1 Å apart, and corrected them likewise. That changed their energies by +0.12 eV at +1, +0.11 eV at 0, +0.01 eV at −1, +0.14 eV at −2 and −0.02 eV at −3. In that cell they and the perfect crystal were last relaxed with four k-points in place of one, which by itself changed their energies by up to 0.07 eV. HSE06 wasn't run in that cell, and its energies at those charges are given the same changes. A still larger cell might move a level by up to as much again, either way. Any other charge takes the change of the nearest one that was repeated.", "As the Fermi level rises through the gap, the defect's charge goes from 0 to −1. (0/−1) lies 0.17 eV above the valence-band top and 0.59 eV below the conduction-band bottom. No positive state was found to be stable in the gap (though the crossing (+1/0) lies only 0.18 eV inside the valence band).", "Counting from the valence-band top, the study from r²SCAN's energies, in the same gap, has (0/−1) at 0.15 eV.", "At a charge of 0, with one unpaired electron and 80% of the atoms' spin on one Nb, it has 4 Ge at 2.51 to 2.56 Å, where Ge had 4 Ge at 2.46 Å. At a charge of −1, with two unpaired electrons and 75% of the atoms' spin on one Nb, it has 4 Ge at 2.50 to 2.53 Å, where Ge had 4 Ge at 2.46 Å.", "At a charge of +1 it can rearrange, but the best such structure that was found misses being stable by 0.18 eV where it comes nearest: it has 9 Ge at 2.62 to 3.03 Å, where Ge had 4 Ge at 2.46 Å (of which 1 Ge is now 4.33 Å away), and lies 2.2 Å off the site.", "The defect's own relaxation in HSE06 gained 0.02 eV at +1, 0.01 eV at 0, 0.00 eV at −1, 0.01 eV at −2 and 0.02 eV at −3.", "At a charge of 0 the defect can capture an electron from the conduction-band bottom, which frees 0.59 eV. The atoms then move, by 2.5 amu^½ Å in mass-weighted distance, and give 0.11 eV to phonons. By the forces that set off that motion, the phonons' mean energy is 21 meV. Any error in HSE06's gap passes into these energies. This isn't the light of a transition within Nb's own d or f shells, which wasn't calculated. This hybrid's light, as it's calculated here, wasn't checked against measurement. In r²SCAN a larger supercell with four k-points makes the relaxation energy 69% lower. If the defect's level is nearly degenerate, those four can hide a real Jahn–Teller distortion, and that cell's value may itself be too low. Neither cell's value is known to be right. This capture's own is the first cell's, so it and the distance, Huang–Rhys factor, barrier and emission that go with it can't be trusted. The zero-phonon line doesn't depend on it.", "Where Nb has a partly filled d or f shell, its levels are less sure, since its starting structures and spins come from semilocal functionals, and a hybrid too can misplace such a shell."], "on DD-RSH-CAM": ["Our DFT code then relaxed the perfect cell and five of the defect's structures in DD-RSH-CAM, on the same lattice. The perfect cell's atoms hardly moved. The valence-band top is the perfect cell's highest level, moved by DD-RSH-CAM's step from its k-point to the true top, and the gap of 0.7 eV is DD-RSH-CAM's by our DFT code. DD-RSH-CAM's share of exact exchange falls from 100% at short range to 6% at long range, which is the inverse of the crystal's electronic permittivity, and is half way between at 0.4 Å.", "At each structure's end our DFT code searched for a lower electronic state, with the net spin free. The atoms were held in that search, so it can miss a state that is lower only once they have moved. For the states that count it found none more than 0.03 eV lower.", "With r²SCAN, VASP also relaxed the states that are stable or nearly so in a larger supercell, of 128 atoms whose images lie 16.1 Å apart, and corrected them likewise. That changed their energies by +0.12 eV at +1, +0.11 eV at 0, +0.01 eV at −1, +0.14 eV at −2 and −0.02 eV at −3. In that cell they and the perfect crystal were last relaxed with four k-points in place of one, which by itself changed their energies by up to 0.07 eV. DD-RSH-CAM wasn't run in that cell, and its energies at those charges are given the same changes. A still larger cell might move a level by up to as much again, either way. Any other charge takes the change of the nearest one that was repeated.", "As the Fermi level rises through the gap, the defect's charge goes from +1 to 0, then −1. (+1/0) lies 0.06 eV above the valence-band top and 0.66 eV below the conduction-band bottom. (0/−1) lies 0.11 eV above the valence-band top and 0.60 eV below the conduction-band bottom.", "Counting from the valence-band top, the study from r²SCAN's energies, in HSE06's gap of 0.8 eV, has (0/−1) at 0.15 eV. That puts (0/−1) 0.60 eV below HSE06's conduction-band bottom.", "At a charge of +1, it has 9 Ge at 2.62 to 3.01 Å, where Ge had 4 Ge at 2.46 Å (of which 1 Ge is now 4.31 Å away), and lies 2.2 Å off the site. At a charge of 0, with one unpaired electron and 80% of the atoms' spin on one Nb, it has 4 Ge at 2.50 to 2.56 Å, where Ge had 4 Ge at 2.46 Å, and lies 0.3 Å off the site. At a charge of −1, with two unpaired electrons and 75% of the atoms' spin on one Nb, it has 4 Ge at 2.49 to 2.53 Å, where Ge had 4 Ge at 2.46 Å.", "The defect's own relaxation in DD-RSH-CAM gained 0.03 eV at +1, 0.01 eV at 0, 0.01 eV at −1, 0.02 eV at −2 and 0.03 eV at −3.", "Where Nb has a partly filled d or f shell, its levels are less sure, since its starting structures and spins come from semilocal functionals, and a hybrid too can misplace such a shell.", "The charge 0 is stable by only 0.03 eV, which is within this method's error, so it may not be stable at all. The level (+1/0) lies so near the valence-band top that the charge +1 may not be stable.", "At a charge of +1 it has moved so far that it is really an interstitial beside a vacancy."]}, "run_times": ["HSE06 single point, with a search for lower states, in our DFT code, 2 runs (54 atoms): 136 to 384 s each on 8 vCPUs (AMD EPYC).", "HSE06 relaxation, with a search for lower states, in our DFT code, 3 runs (54 atoms): 59 to 1,140 s each on 8 vCPUs (AMD EPYC, Intel Xeon).", "HSE06 band edges of the host in our DFT code (2 atoms): 6 s on 16 vCPUs (AMD EPYC).", "HSE06 relaxation, with a search for lower states, in our DFT code, 3 runs (54 atoms): 15 to 26 s each on one H200.", "DD-RSH-CAM single point, with a search for lower states, in our DFT code (54 atoms): 165 s on 8 vCPUs (AMD EPYC).", "DD-RSH-CAM relaxation, with a search for lower states, in our DFT code, 3 runs (54 atoms): 87 to 799 s each on 8 vCPUs (AMD EPYC, Intel Xeon).", "DD-RSH-CAM band edges of the host in our DFT code (2 atoms): 5 s on 16 vCPUs (AMD EPYC).", "DD-RSH-CAM relaxation, with a search for lower states, in our DFT code, 3 runs (54 atoms): 25 to 40 s each on one H200.", "HSE06 single point of a reference in our DFT code, 2 runs (1 to 2 atoms): 16 to 20 s each on 8 vCPUs (AMD EPYC).", "r²SCAN single point, with a search for lower states, in our DFT code, 3 runs (54 atoms): 27 to 129 s each on 8 vCPUs (AMD EPYC).", "r²SCAN single point of a reference in our DFT code, 2 runs (1 to 2 atoms): 4 s each on 8 vCPUs (AMD EPYC)."]}